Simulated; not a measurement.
{"formula": "Ta6Mo5Si", "space_group": "Immm", "property": "Bader charges", "method": {"name": "r²SCAN, with Bader's analysis of the density", "program": "our DFT code", "known_error": "In our tests on over 100 crystals, our DFT code's and VASP's mean charges of an element differed by 0.01 e in the median, and by about 0.3 e at most, in perchlorates, where our DFT code's match a calculation with all the electrons."}, "notes": ["Sites are numbered by element in the order of the structure's list, and are given only where an element's atoms differ by 0.05 e or more.", "A Bader charge is not an oxidation state: in a salt it's usually smaller, and in an alloy it also counts how the atoms share the space.", "Our own script averages the atoms' charges, and gives any maximum of the density on a bond between two like atoms of a non-metal or metalloid to those atoms.", "Electrons between the atoms, as in an electride, count as an atom's unless the density has a maximum there.", "The values leave out spin–orbit coupling."], "structure": {"cell": {"a": 4.522, "b": 6.433, "c": 13.606}, "sites": [["Ta", "4g", 0, 0.2432, 0], ["Ta", "8l", 0, 0.2515, 0.3324], ["Mo", "2b", 0, 0.5, 0.5], ["Mo", "4i", 0, 0, 0.1684], ["Mo", "4j", 0.5, 0, 0.3401], ["Si", "2c", 0.5, 0.5, 0]], "relaxed_in": "r²SCAN", "starting_structure": "a calculated one from the Alexandria database"}, "values": {"mean_charges_e": {"Ta": 0.64, "Mo": -0.56, "Si": -1.05}, "charges_of_unlike_sites_e": {"Mo1": -0.63, "Mo2": -0.52, "Mo3": -0.57}, "mean_basin_volumes_Å3": {"Ta": 15.3, "Mo": 17.6, "Si": 17.9}}, "ground_state": {"method": "r²SCAN", "program": "our DFT code", "energy_above_hull_meV_per_atom": 79, "magnetic_order": "none"}, "run_times": {"this_property": ["Our DFT code, r²SCAN single point with Bader charges (12 atoms, 480 k-points): 11 s on 16 vCPUs (AMD EPYC)."]}}